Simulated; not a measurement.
{"material": "amorphous Ta₀.₆Zn₀.₄O₁.₆₃N₀.₁₈ on Ge", "family": "amorphous insulators on silicon, germanium and other cubic channels", "design": {"channel": "Ge", "host": "Ta", "guest": "Zn", "share": 0.4, "nitrogen": 0.1}, "what": "one cell of amorphous Ta₀.₆Zn₀.₄O₁.₆₃N₀.₁₈", "formula": "Ta23Zn15N7O62", "method": "Quenched from the melt with the learned potential PET-MAD, which also gave the vibrations, and relaxed with its cell in r²SCAN (our DFT code). The gap with vibrations is from one snapshot, so its difference from the gap at rest is noisy. A gap is at Γ. It passes over one filled level for every 20 anions, and up to as many empty ones that are spread over fewer than ten atoms. The optical permittivity is from r²SCAN in VASP.", "check_against_measurements": {"summary": "This method failed its check, against internal photoemission from one group on 12 channels and photoemission from seven groups on silicon. Between channels, a change in the insulator's conduction edge over the channel's valence edge was 0.68 eV off (root mean square), where 0.5 was allowed and predicting no change gives 0.70. A change of insulator was 0.69 eV off for electrons, against 0.64, and 0.87 for holes, against 0.92. Without silica, both were about twice as far off as predicting no change. Against internal photoemission, the conduction edges of insulators other than silica lay 0.5 eV too low on silicon, on average, and 0.5 eV too high on germanium. Barriers for holes were 0.7 eV too high on average, and Al₂O₃'s and HfO₂'s on silicon 0.9 to 2.3 eV too high. Nine of the alloy channels weren't compared, SiGe among them. The channel's gap, which the barrier for electrons subtracts, is unchecked, as are the density, the permittivity and the bonds.", "properties": {}}, "caveats": ["By our own rule, a cell is partly crystallised if its cations' strongest Bragg peak is over half a perfect crystal's. Glassy ones have 0.15 to 0.4 of it, and some lie between.", "The hybrid's gaps of these glasses can miss those of real films by about 2 eV either way. Silica's is 9.9 eV against a measured 8.9 (Afanas'ev and Stesmans, 2000)."], "quench_ps": 14.7, "partly_crystallised": false, "density_g_cm3": 6.905, "optical_permittivity_zz": 4.191, "gap_ev": {"r2scan": 3.735, "hse06": 4.712, "dielectric_dependent_pbe0": 5.372, "dielectric_dependent_pbe0_with_vibrations": 5.318}, "cations": {"Ta": {"anions_around": 5.565, "median_bond_angstrom": 1.963}, "Zn": {"anions_around": 4.0, "median_bond_angstrom": 1.975}}, "largest_force_left_ev_angstrom": 0.057, "structure_from_learned_potential": {"lattice_angstrom": [[11.454, 0.0, 0.0], [0.0, 11.454, 0.0], [0.0, 0.0, 11.454]], "sites_fractional": [["O", 0.4642, 0.8517, 0.1414], ["O", 0.5409, 0.1285, 0.7996], ["O", 0.1957, 0.6613, 0.5043], ["O", 0.1727, 0.4619, 0.0151], ["O", 0.899, 0.9204, 0.2857], ["O", 0.2033, 0.9149, 0.1267], ["Zn", 0.7356, 0.8608, 0.2835], ["Zn", 0.1575, 0.07, 0.0713], ["Ta", 0.4363, 0.7117, 0.7689], ["O", 0.0395, 0.0508, 0.1917], ["Ta", 0.4036, 0.1361, 0.9161], ["O", 0.0764, 0.9067, 0.868], ["N", 0.4818, 0.057, 0.0355], ["Zn", 0.8955, 0.1911, 0.0312], ["Zn", 0.4624, 0.0256, 0.6733], ["O", 0.6109, 0.3289, 0.1367], ["Ta", 0.8501, 0.5786, 0.2811], ["O", 0.5493, 0.1313, 0.3065], ["O", 0.8416, 0.4765, 0.1306], ["O", 0.4204, 0.642, 0.601], ["Ta", 0.0158, 0.0487, 0.7957], ["Ta", 0.0912, 0.1063, 0.5337], ["Ta", 0.6151, 0.7948, 0.5456], ["O", 0.1037, 0.9828, 0.6639], ["O", 0.2845, 0.7691, 0.7274], ["N", 0.4675, 0.4846, 0.4044], ["Ta", 0.6312, 0.4743, 0.46], ["O", 0.4979, 0.8623, 0.6441], ["O", 0.6319, 0.8949, 0.4184], ["N", 0.7465, 0.4585, 0.342], ["Ta", 0.6506, 0.5151, 0.7548], ["O", 0.6109, 0.5054, 0.9443], ["O", 0.7654, 0.7028, 0.2395], ["O", 0.6196, 0.2998, 0.4834], ["Zn", 0.2264, 0.9133, 0.7638], ["O", 0.4501, 0.2988, 0.928], ["Ta", 0.5116, 0.0163, 0.1937], ["N", 0.1459, 0.7761, 0.2946], ["O", 0.6819, 0.0775, 0.613], ["Ta", 0.1473, 0.3545, 0.6716], ["O", 0.5227, 0.4192, 0.7292], ["O", 0.9868, 0.8058, 0.0736], ["O", 0.0449, 0.688, 0.7502], ["Zn", 0.3672, 0.4367, 0.7719], ["Ta", 0.5859, 0.863, 0.0003], ["Ta", 0.0055, 0.4662, 0.0786], ["Ta", 0.1031, 0.6226, 0.372], ["O", 0.0667, 0.4538, 0.4258], ["O", 0.1769, 0.2657, 0.5313], ["O", 0.6651, 0.7296, 0.0169], ["Zn", 0.885, 0.3718, 0.8084], ["O", 0.758, 0.136, 0.9584], ["Ta", 0.2827, 0.5892, 0.0064], ["Zn", 0.3772, 0.4159, 0.2783], ["O", 0.4611, 0.8155, 0.8975], ["O", 0.8604, 0.0244, 0.7579], ["O", 0.0533, 0.186, 0.6992], ["O", 0.3685, 0.9836, 0.2814], ["N", 0.0243, 0.1963, 0.3876], ["O", 0.7132, 0.4839, 0.6045], ["O", 0.9393, 0.6467, 0.4071], ["O", 0.2486, 0.5364, 0.3288], ["Zn", 0.3442, 0.1224, 0.3944], ["Ta", 0.1262, 0.3232, 0.3492], ["O", 0.3208, 0.6873, 0.1342], ["O", 0.7588, 0.8315, 0.6157], ["O", 0.8549, 0.7601, 0.8781], ["O", 0.6588, 0.9446, 0.1538], ["Zn", 0.1481, 0.2919, 0.9471], ["O", 0.6665, 0.9347, 0.8741], ["Ta", 0.7099, 0.1178, 0.8077], ["Zn", 0.7536, 0.3359, 0.2208], ["O", 0.2871, 0.2733, 0.3194], ["O", 0.0192, 0.5754, 0.2161], ["Zn", 0.179, 0.6449, 0.672], ["O", 0.0735, 0.3517, 0.1962], ["N", 0.378, 0.5811, 0.8681], ["O", 0.2618, 0.1747, 0.0018], ["O", 0.175, 0.6957, 0.9555], ["Zn", 0.8223, 0.9826, 0.5807], ["O", 0.9523, 0.02, 0.4891], ["O", 0.388, 0.7463, 0.3651], ["Ta", 0.016, 0.7425, 0.8957], ["O", 0.7971, 0.5097, 0.835], ["Zn", 0.7835, 0.616, 0.9674], ["O", 0.3963, 0.4694, 0.113], ["O", 0.7639, 0.1076, 0.3888], ["O", 0.2129, 0.0399, 0.4615], ["O", 0.2444, 0.485, 0.647], ["O", 0.7702, 0.2583, 0.7629], ["Ta", 0.6165, 0.1416, 0.47], ["Ta", 0.5228, 0.4041, 0.0292], ["Zn", 0.7277, 0.7974, 0.783], ["Ta", 0.0452, 0.876, 0.1995], ["O", 0.0367, 0.124, 0.9435], ["Ta", 0.3117, 0.8224, 0.2284], ["O", 0.3333, 0.0384, 0.7974], ["O", 0.0109, 0.4194, 0.713], ["O", 0.971, 0.3384, 0.9701], ["O", 0.8551, 0.2028, 0.1959], ["O", 0.2383, 0.3129, 0.8033], ["O", 0.4608, 0.1028, 0.5208], ["Ta", 0.9108, 0.0953, 0.3134], ["O", 0.9727, 0.5909, 0.9774], ["Ta", 0.3632, 0.6101, 0.4524], ["N", 0.6086, 0.6768, 0.7389], ["O", 0.6269, 0.6499, 0.4706]]}, "structure_after_r2scan": {"lattice_angstrom": [[11.547, 0.042, 0.049], [0.042, 11.571, 0.181], [0.049, 0.181, 11.22]], "sites_fractional": [["O", 0.466, 0.8484, 0.143], ["O", 0.5414, 0.1316, 0.8076], ["O", 0.1853, 0.674, 0.4991], ["O", 0.1727, 0.464, 0.01], ["O", 0.897, 0.9227, 0.2881], ["O", 0.1986, 0.9191, 0.1258], ["Zn", 0.7383, 0.8573, 0.2844], ["Zn", 0.153, 0.0748, 0.0667], ["Ta", 0.442, 0.7237, 0.7717], ["O", 0.0394, 0.0537, 0.1978], ["Ta", 0.3994, 0.1411, 0.9176], ["O", 0.0769, 0.9049, 0.8735], ["N", 0.467, 0.0726, 0.052], ["Zn", 0.8928, 0.1928, 0.0317], ["Zn", 0.4661, 0.0262, 0.6815], ["O", 0.6078, 0.3255, 0.1399], ["Ta", 0.8513, 0.573, 0.2841], ["O", 0.5489, 0.1241, 0.3097], ["O", 0.8454, 0.4711, 0.1329], ["O", 0.4416, 0.6728, 0.5865], ["Ta", 0.0065, 0.0478, 0.7984], ["Ta", 0.0938, 0.1055, 0.5403], ["Ta", 0.6029, 0.7848, 0.5414], ["O", 0.1031, 0.9824, 0.6702], ["O", 0.2911, 0.7798, 0.7255], ["N", 0.4656, 0.4877, 0.4157], ["Ta", 0.6332, 0.4717, 0.4704], ["O", 0.5051, 0.8667, 0.6564], ["O", 0.6139, 0.8816, 0.4053], ["N", 0.7434, 0.4559, 0.3452], ["Ta", 0.6516, 0.5156, 0.7566], ["O", 0.6024, 0.4939, 0.9358], ["O", 0.7762, 0.7029, 0.2418], ["O", 0.6188, 0.2983, 0.4874], ["Zn", 0.226, 0.9176, 0.7767], ["O", 0.4404, 0.305, 0.922], ["Ta", 0.5109, 0.0088, 0.2009], ["N", 0.1399, 0.7711, 0.287], ["O", 0.6788, 0.0752, 0.619], ["Ta", 0.1514, 0.3872, 0.633], ["O", 0.524, 0.4324, 0.7035], ["O", 0.9816, 0.8084, 0.0733], ["O", 0.0428, 0.6967, 0.7457], ["Zn", 0.3744, 0.4385, 0.7689], ["Ta", 0.5937, 0.8485, 0.009], ["Ta", 0.0071, 0.4603, 0.0765], ["Ta", 0.1034, 0.6219, 0.3672], ["O", 0.0874, 0.4395, 0.4627], ["O", 0.1872, 0.2546, 0.5386], ["O", 0.6685, 0.7132, 0.021], ["Zn", 0.887, 0.3711, 0.7887], ["O", 0.7562, 0.1316, 0.9644], ["Ta", 0.2824, 0.5892, 0.0024], ["Zn", 0.3802, 0.4196, 0.2866], ["O", 0.4626, 0.8119, 0.9067], ["O", 0.8534, 0.0158, 0.7608], ["O", 0.0372, 0.1818, 0.6989], ["O", 0.3674, 0.9741, 0.2859], ["N", 0.0305, 0.1984, 0.3891], ["O", 0.7275, 0.4785, 0.6096], ["O", 0.9423, 0.6255, 0.4146], ["O", 0.2411, 0.5266, 0.3329], ["Zn", 0.346, 0.1141, 0.3979], ["Ta", 0.1366, 0.3214, 0.3546], ["O", 0.3198, 0.69, 0.1262], ["O", 0.7471, 0.8313, 0.6032], ["O", 0.8545, 0.7605, 0.8739], ["O", 0.6583, 0.9379, 0.1474], ["Zn", 0.1506, 0.3081, 0.922], ["O", 0.6641, 0.9297, 0.8789], ["Ta", 0.7095, 0.1157, 0.8112], ["Zn", 0.7507, 0.3368, 0.2229], ["O", 0.2922, 0.2704, 0.3216], ["O", 0.0193, 0.5678, 0.2179], ["Zn", 0.1792, 0.6747, 0.667], ["O", 0.0772, 0.3555, 0.2027], ["N", 0.377, 0.5838, 0.861], ["O", 0.2493, 0.183, 0.9852], ["O", 0.1731, 0.6942, 0.9502], ["Zn", 0.8172, 0.9798, 0.5779], ["O", 0.9519, 0.025, 0.4919], ["O", 0.3701, 0.7324, 0.36], ["Ta", 0.0146, 0.7453, 0.8962], ["O", 0.7978, 0.5017, 0.8387], ["Zn", 0.7923, 0.6131, 0.9636], ["O", 0.3941, 0.47, 0.1149], ["O", 0.7622, 0.1026, 0.3925], ["O", 0.2142, 0.0373, 0.4672], ["O", 0.2679, 0.5073, 0.6122], ["O", 0.7745, 0.2533, 0.7619], ["Ta", 0.6161, 0.1426, 0.4726], ["Ta", 0.516, 0.3983, 0.0312], ["Zn", 0.7279, 0.801, 0.7767], ["Ta", 0.0409, 0.8786, 0.1979], ["O", 0.0228, 0.1129, 0.9493], ["Ta", 0.3098, 0.8187, 0.2255], ["O", 0.3364, 0.0369, 0.804], ["O", 0.019, 0.4275, 0.7065], ["O", 0.978, 0.3372, 0.9663], ["O", 0.8565, 0.207, 0.201], ["O", 0.236, 0.3394, 0.7748], ["O", 0.4616, 0.1032, 0.5255], ["Ta", 0.915, 0.0965, 0.3186], ["O", 0.9738, 0.592, 0.9791], ["Ta", 0.3554, 0.6006, 0.4695], ["N", 0.6116, 0.6762, 0.741], ["O", 0.6403, 0.6422, 0.4724]]}, "run_times": ["r²SCAN and HSE06 on the channel's crystal in our DFT code (8 atoms): 44 s on 16 vCPUs (Intel Xeon).", "melt, quench and vibrations of the glass with PET-MAD, 6 runs (107 atoms): 2,557 to 2,796 s each on 4 vCPUs (AMD EPYC).", "r²SCAN relaxation of the glass in our DFT code, 6 runs (107 atoms): 301 to 805 s each on 16 vCPUs (AMD EPYC, Intel Xeon).", "levels of the glass in our DFT code, once with HSE06 and twice with dielectric-dependent PBE0, 6 runs (107 atoms): 282 to 691 s each on 16 vCPUs (AMD EPYC, Intel Xeon).", "melt and quench of the insulator on the channel with PET-MAD, 10 runs (235 atoms): 1,018 to 1,513 s each on 16 vCPUs (AMD EPYC).", "r²SCAN relaxation of the stack in our DFT code, 10 runs (235 atoms): 242 to 558 s each on 16 vCPUs (AMD EPYC, Intel Xeon)."]}